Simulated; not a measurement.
{"property": "core-level binding energies and their shifts (XPS)", "surface": "bare Co(0001)", "species": "IMe (1,3-dimethylimidazol-2-ylidene), adsorbed whole. 1 of its C is bonded to 1 Co of the surface.", "structure_from": "r²SCAN+rVV10 in our DFT code relaxed it, after a search with a learned potential. It's the lowest structure found in which the adsorbate stays whole, and its reactions, which may lead lower, weren't searched for. In that functional it lies at -2.12 eV from the clean slab and the free adsorbate.", "series": ["Core levels after adsorption of IMe on the close-packed faces of bare metals, changing the metal", "Core levels after adsorption of IMe on the metals, nitrides and oxides that meet in selective deposition, changing the surface"], "slab": "The slab was cut from the bulk crystal, with 4 atomic layers. The lowest 2 are held at the bulk's places. Here its cell has 64 Co, 5 C, 2 N and 8 H in all, on 0.84 nm², which makes 1.19 of the added species per nm².", "definition": "A binding energy is the energy that takes one electron out of that atom's core shell, with the other electrons relaxed and the nuclei held, as in the main line of an X-ray photoelectron spectrum (XPS). It counts from the Fermi level. For a shift from a gas, the clean face's work function is added. A shift is this line less the other, so that a positive one is a higher binding energy. Its initial-state part is the change in the depth of the shell's Kohn–Sham level without a hole, and its final-state part is the rest, which is negative where the hole is better screened. Satellites, multiplets and vibrations are left out.", "method": "Plane-wave PAW DFT in VASP 6.6.1, in r²SCAN, RPBE and PBEsol, all on that one structure, with a cutoff of 450 eV, real-space projectors, Gaussian smearing of 0.15 eV, a shifted 3×3 mesh, and the Coulomb kernel cut off across the vacuum. The PAW files are Co, C, N_GW and H. Each energy is the difference of two self-consistent total energies, with and without the hole (ΔSCF). The hole is spherical and has no spin, and the rest of the core is frozen. The runs are spin-polarised, with a free moment. The electron goes to the Fermi level. Our own classical correction, for a charge and its mirror image with the calculated dipole, takes out the repulsion of the hole's periodic images. Charges are Bader's, from critic2, and count the hole's own. They're only a rough guide to a shift, since a hole makes its atom's basin swell, and the border between two atoms of one element moves easily. So a species' gain of Bader electrons overstates what the hole draws from the slab, most of all where its atom is bonded to the surface. A bond here is a distance within about 0.4 Å of the sum of two covalent radii.", "scale": "The calculation gives only differences, so each functional is made to match one measured line of each element, which no shift depends on: C 1s at 290.84 eV in CH4 gas (as given by Wang and Chong, 2025); N 1s at 405.52 eV in NH3 gas (as given by Jana and Herbert, 2023); Co 2p3/2 at 778.06 eV from the Fermi level in CoTe₂ (as given by Shelke et al., 2025).", "known_errors": "Our lab check was on faces of metals, clean and with atoms or small molecules. r²SCAN missed 19 measured shifts of the substrate's own top atoms by 0.07 eV on average, or 20% of their mean size (RPBE by 0.06 eV and PBEsol by 0.06 eV), and by 0.1 at most, and had the right sign in 15 of the 15 of 0.2 eV or more. It missed 34 binding energies by 0.20 eV on average, or 0.05% (RPBE by 0.26 eV and PBEsol by 0.27 eV), and by 0.7 at most. In a change of those from one species or surface to another it missed by 0.29 eV, or 23% of the changes' mean size. That met our own marks. It had no case like this one, with such a species on this sort of substrate, so these values' errors may be larger. The scale of Co is set in a metallic crystal, and carries over to other materials less well. On such scales r²SCAN's binding energies of gases were off from measurements by -0.1 to +0.1 eV for Sn, -1.2 to -0.3 eV for Ti, -1.1 to -0.3 eV for Cr, +0.3 to +0.4 eV for Fe and +0.2 to +0.9 eV for Co (at most 0.3%), and no other element was tested. A distance between such a line and another element's has that error too, and shifts between like compounds should be surer. On the molecules by which we chose the PAW files, r²SCAN's shifts differed on average from those of all-electron PySCF, whose whole core relaxes, by 0.05 eV for C (1%; 10 molecules; 0.03 eV in the final-state part alone), 0.04 eV for N (1%; 8 molecules; 0.02 eV in the final-state part alone) and 0.04 eV for Co (5%; 2 molecules; 0.17 eV in the final-state part alone). In tests on Al, Cu or Ru, a line moved by 0.02 eV on average and 0.07 at most with the holes twice as far apart, at the same coverage (6 holes, in PBEsol); by 0.01 eV on average and 0.02 at most with a finer k-mesh (6 holes, in PBEsol); by 0.04 eV on average and 0.14 at most with a cutoff of 600 eV and exact projectors (6 holes, in r²SCAN). At the top of a tall species the holes' distance moved one by 0.11 eV. No thicker slab of a metal was tested. No shift of a surface species from a free molecule was checked against measurements, and such a one also has the error of the face's vacuum level. The lines are for this coverage, and include the field of the species in the other cells. In three PBEsol tests outside metals, a quarter of the coverage moved a line by 0.14 to 0.37 eV, or 14 to 27% of the species' change to the vacuum level. A line also depends on its structure: bonds 0.02 Å shorter moved one molecule's Hf 4f by 0.22 eV.", "substrate": {"about": "Its own lines are of a hole in a supercell of 36 atoms of the bulk crystal, at the slab's calculated lattice. The scales' crystals have lattices of their own, so even a pure metal's line can differ a little from the one that sets its scale.", "binding_energy_eV": {"Co 2p3/2": {"r²SCAN": 778.42, "RPBE": 778.29, "PBEsol": 778.35}}, "clean_face's_work_function_eV": {"r²SCAN": 5.01, "RPBE": 4.78, "PBEsol": 5.1}, "work_function_with_the_species_in_r²SCAN_eV": 2.86}, "lines": [{"line": "C 1s", "atom": "C1", "which_is": "C in IMe, bonded to 2 N, and to Co of the surface", "atoms_like_it_with_itself": 1, "bond_lengths_ang": {"N": [1.38, 1.38], "surface Co": [1.96]}, "height_over_the_clean_face's_outermost_heavy_atom_ang": 2.3, "binding_energy_eV": {"r²SCAN": 285.56, "RPBE": 285.55, "PBEsol": 285.71}, "shifts": [{"from": "free IMe's C bonded to 2 N", "eV": {"r²SCAN": 0.53, "RPBE": 0.39, "PBEsol": 0.63}, "initial-state_part_in_r²SCAN_eV": 3.25, "final-state_part_in_r²SCAN_eV": -2.72}], "in_r²SCAN": {"bader_charge_without_and_with_the_hole_e": [0.78, -0.15], "species'_gain_of_bader_electrons_with_the_hole": 0.83, "correction_for_the_hole's_images_already_included_eV": -0.02}}, {"line": "N 1s", "atom": "N2", "which_is": "N in IMe, bonded to 3 C", "atoms_like_it_with_itself": 2, "bond_lengths_ang": {"C": [1.37, 1.38, 1.44]}, "height_over_the_clean_face's_outermost_heavy_atom_ang": 3.2, "doubt": "With a hole in every cell the work function is under 2 eV, so the species probably draws too many electrons. In one such test, putting the holes twice as far apart cut those by 30%, and the line by 0.11 eV.", "binding_energy_eV": {"r²SCAN": 400.64, "RPBE": 400.59, "PBEsol": 400.68}, "shifts": [{"from": "free IMe's N bonded to 3 C", "eV": {"r²SCAN": -0.15, "RPBE": -0.36, "PBEsol": -0.19}, "initial-state_part_in_r²SCAN_eV": 2.23, "final-state_part_in_r²SCAN_eV": -2.38}], "in_r²SCAN": {"bader_charge_without_and_with_the_hole_e": [-1.33, -1.22], "species'_gain_of_bader_electrons_with_the_hole": 0.7, "correction_for_the_hole's_images_already_included_eV": -0.03}}, {"line": "C 1s", "atom": "C3", "which_is": "C in IMe, bonded to 3 H and N", "atoms_like_it_with_itself": 2, "bond_lengths_ang": {"H": [1.09, 1.09, 1.1], "N": [1.44]}, "height_over_the_clean_face's_outermost_heavy_atom_ang": 2.8, "doubt": "With a hole in every cell the work function is under 2 eV, so the species probably draws too many electrons. In one such test, putting the holes twice as far apart cut those by 30%, and the line by 0.11 eV.", "binding_energy_eV": {"r²SCAN": 285.98, "RPBE": 285.93, "PBEsol": 285.84}, "shifts": [{"from": "free IMe's C bonded to 3 H and N", "eV": {"r²SCAN": -0.76, "RPBE": -0.96, "PBEsol": -0.79}, "initial-state_part_in_r²SCAN_eV": 1.79, "final-state_part_in_r²SCAN_eV": -2.55}], "in_r²SCAN": {"bader_charge_without_and_with_the_hole_e": [0.35, -0.77], "species'_gain_of_bader_electrons_with_the_hole": 0.51, "correction_for_the_hole's_images_already_included_eV": -0.04}}, {"line": "C 1s", "atom": "C4", "which_is": "C in IMe, bonded to H, C and N", "atoms_like_it_with_itself": 2, "bond_lengths_ang": {"H": [1.08], "C": [1.35], "N": [1.37]}, "height_over_the_clean_face's_outermost_heavy_atom_ang": 4.5, "doubt": "With a hole in every cell the work function is under 2 eV, so the species probably draws too many electrons. In one such test, putting the holes twice as far apart cut those by 30%, and the line by 0.11 eV. The hole draws much of an electron from the slab, although it lies over 4 Å above the surface. That state may be weak in a spectrum, whose main line would then lie higher.", "binding_energy_eV": {"r²SCAN": 285.96, "RPBE": 285.85, "PBEsol": 285.9}, "shifts": [{"from": "free IMe's C bonded to H, C and N", "eV": {"r²SCAN": 0.09, "RPBE": -0.15, "PBEsol": 0.04}, "initial-state_part_in_r²SCAN_eV": 2.06, "final-state_part_in_r²SCAN_eV": -1.97}], "in_r²SCAN": {"bader_charge_without_and_with_the_hole_e": [0.38, -0.83], "species'_gain_of_bader_electrons_with_the_hole": 0.72, "correction_for_the_hole's_images_already_included_eV": -0.08}}, {"line": "Co 2p3/2", "atom": "Co5", "which_is": "surface Co bonded to 9 Co, and to C of the species", "atoms_like_it_with_itself": 1, "bond_lengths_ang": {"Co": "2.48 to 2.64", "species C": [1.96]}, "height_over_the_clean_face's_outermost_heavy_atom_ang": 0.4, "doubt": "The atom has a moment, so its measured line is split by the hole's spin, and this is only about the mean of those parts.", "binding_energy_eV": {"r²SCAN": 778.41, "RPBE": 778.27, "PBEsol": 778.31}, "shifts": [{"from": "the substrate's own line", "eV": {"r²SCAN": -0.01, "RPBE": -0.03, "PBEsol": -0.04}, "initial-state_part_in_r²SCAN_eV": -0.16, "final-state_part_in_r²SCAN_eV": 0.15}], "in_r²SCAN": {"bader_charge_without_and_with_the_hole_e": [0.09, 0.0], "moment_without_and_with_the_hole_muB": [1.59, 0.42], "correction_for_the_hole's_images_already_included_eV": 0.0}}], "agreement_of_the_functionals": {"shifts_whose_sign_they_agree_on": 3, "shifts_whose_sign_they_disagree_on": 0, "other_shifts_within_0.1_eV_of_zero_in_one_or_more": 2, "their_mean_span": "0.18 eV, or 60% of the shifts' mean size"}, "clean_face's_top_atoms'_binding_energies_in_r²SCAN_eV": ["Co bonded to 9 Co, 0.0 Å deep: 778.28", "Co bonded to 12 Co, 1.9 Å deep: 778.47"], "structure": {"about": "In Å, with z along the outward normal. The atoms with lines are numbered, and the rest of the species and the slab's nearest atoms follow.", "cell_ang": [[9.853, 0.0, 0.0], [-4.927, 8.533, 0.0], [0.0, 0.0, 22.0]], "atoms": ["C1 0.00 0.00 0.00", "N2 -0.45 0.97 0.87", "C3 -1.02 2.24 0.51", "C4 -0.28 0.61 2.18", "Co5 0.00 0.01 -1.96", "C 1.01 -2.25 0.49", "N 0.46 -0.97 0.86", "C 0.29 -0.61 2.18", "H 1.42 -2.73 1.38", "H 0.25 -2.90 0.04", "H 1.84 -2.11 -0.22", "H 0.59 -1.26 2.99", "H -0.57 1.25 2.99", "H -1.84 2.10 -0.21", "H -1.43 2.72 1.40", "H -0.26 2.90 0.06", "Co 1.25 -2.13 -2.34", "Co -1.23 2.15 -2.34", "Co -2.46 0.00 -2.32", "Co 2.47 0.01 -2.32", "Co -1.23 -2.12 -2.33", "Co 1.24 2.14 -2.33", "Co 0.00 -1.38 -4.20", "Co -1.21 0.71 -4.21", "Co 1.21 0.71 -4.21", "Co 0.00 -4.27 -2.35", "Co 4.94 -4.25 -2.35", "Co 3.71 -2.13 -2.34", "Co 1.23 -6.40 -2.34", "Co 2.47 -4.26 -2.37"]}, "run_times": ["the ground state of a slab in VASP, in PBEsol and then RPBE and then r²SCAN (79 atoms): 5,310 s on 16 vCPUs (AMD EPYC).", "a core hole of a slab in VASP, in PBEsol and then RPBE and then r²SCAN, 5 runs (79 atoms): 5,051 to 12,706 s each on 16 vCPUs (AMD EPYC, Intel Xeon)."]}